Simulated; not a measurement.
{"material": "amorphous As₈Te₈₄Se₈", "nominal_atomic_percent": {"As": 8.0, "Se": 8.0, "Te": 84.0}, "how_its_cells_were_made": "A learned potential (a NEP) cooled 6 melts of about 100 atoms (starting temperature 1200 K) at 0.7 K/ps, under 0.3 GPa, and another, PET-MAD, annealed them. VASP, in r²SCAN+rVV10 without spin, then relaxed each glass's atoms and volume at 0 K. The melts were cooled under a load, which was chosen to bring six trial glasses near their measured densities. So fast a quench leaves more disorder than a real glass has, and the composition may really crystallise or unmix.", "cell": "Number 6 of 6. One cell's values scatter about the glass's.", "atoms_in_the_cell": {"As": 8, "Se": 8, "Te": 84}, "structure": {"method": "A learned potential's quench, last relaxed in r²SCAN+rVV10 by our DFT code.", "cubic_cell_side_angstrom": 15.225, "positions_angstrom": {"As": [[4.82, 13.72, 5.49], [0.5, 7.33, 3.25], [4.21, 4.52, 7.83], [1.58, 6.59, 6.5], [7.36, 8.88, 1.27], [10.71, 2.66, 12.23], [6.27, 6.32, 13.81], [14.49, 13.57, 11.38]], "Se": [[6.2, 10.86, 0.46], [0.99, 4.25, 6.99], [4.82, 14.05, 3.03], [3.65, 6.84, 7.76], [2.88, 12.32, 5.72], [12.84, 13.7, 13.14], [2.49, 6.29, 4.24], [9.48, 1.43, 13.83]], "Te": [[1.65, 7.63, 13.48], [14.33, 0.97, 10.77], [4.51, 9.89, 3.02], [14.56, 13.97, 0.66], [0.09, 11.9, 8.07], [0.09, 1.78, 0.8], [6.46, 1.98, 9.79], [14.69, 7.72, 8.78], [13.83, 6.73, 5.0], [1.08, 4.48, 1.17], [1.15, 0.52, 6.5], [10.77, 2.8, 1.04], [7.6, 8.44, 10.48], [3.73, 15.01, 12.15], [12.71, 3.68, 13.73], [13.56, 0.6, 4.34], [10.03, 8.42, 4.25], [5.72, 10.03, 9.26], [13.0, 4.52, 8.64], [5.76, 7.63, 4.66], [7.96, 8.51, 6.08], [10.6, 11.33, 7.0], [4.08, 10.73, 11.46], [13.25, 9.6, 11.97], [4.09, 9.91, 5.8], [7.03, 11.29, 13.28], [2.93, 0.52, 8.6], [11.02, 5.94, 9.91], [9.69, 5.5, 6.47], [2.87, 8.38, 0.72], [8.67, 13.9, 5.07], [2.61, 0.82, 2.43], [13.8, 9.43, 5.99], [1.66, 4.4, 13.42], [10.91, 8.81, 8.29], [12.79, 6.49, 12.76], [3.63, 13.55, 14.7], [6.25, 4.87, 9.48], [12.57, 13.7, 5.84], [8.73, 12.59, 8.57], [14.08, 6.99, 0.04], [4.29, 13.27, 8.52], [3.88, 7.9, 11.77], [9.07, 4.78, 11.97], [0.83, 10.61, 0.68], [8.46, 8.08, 14.22], [9.28, 10.34, 2.4], [10.26, 9.53, 10.87], [0.52, 9.88, 4.03], [10.15, 14.02, 10.47], [7.9, 13.85, 13.56], [5.97, 14.07, 10.63], [13.26, 0.75, 8.21], [10.3, 6.43, 0.62], [4.05, 4.65, 11.73], [1.2, 1.5, 13.44], [8.89, 1.84, 3.03], [1.37, 9.8, 9.33], [11.62, 13.9, 1.56], [4.45, 2.62, 1.44], [0.26, 14.05, 3.33], [6.77, 11.93, 5.45], [14.56, 3.88, 3.43], [11.98, 8.67, 0.91], [11.91, 4.78, 2.7], [5.51, 2.07, 13.16], [7.5, 1.23, 7.32], [5.71, 1.64, 5.25], [8.48, 4.83, 4.03], [8.66, 14.28, 2.31], [12.98, 12.5, 9.5], [2.91, 12.27, 2.18], [11.45, 3.32, 6.6], [5.01, 6.24, 0.79], [12.27, 11.17, 14.0], [10.57, 1.07, 8.84], [15.12, 5.97, 10.87], [6.01, 0.52, 0.24], [2.23, 3.95, 9.54], [1.7, 11.75, 13.5], [12.1, 12.06, 3.5], [7.53, 3.96, 14.3], [2.05, 2.59, 4.79], [5.9, 4.4, 4.98]]}}, "density": {"method": "The volume that VASP's r²SCAN+rVV10 gave after the learned potential's quench.", "known_error": "It was about 4% under the measured density in 32 chalcogenide glasses and films.", "g_per_cm3": 5.62}, "thermal_conductivity": {"method": "Calculated by the harmonic theory of Allen and Feldman, in r²SCAN+rVV10 without spin, by our plane-wave PAW DFT code. That relaxed the cell's atoms again at its volume, to 0.003 eV/Å, and found its force constants by perturbation theory, at 300 eV and Γ. They were interpolated to 4×4×4 wavevectors. The long-ranged forces of the Born charges are left out in this cell, where the filled and empty levels at that k-point, which may be a defect's, lie within 0.5 eV, and the levels there are smeared by 0.05 eV. A mode's diffusivity sums its couplings to the others by the heat flux, and we gave that sum's delta function a Gaussian's standard deviation of 0.26 meV, which is four spacings of the lower half of the modes. The modes have Bose–Einstein statistics, and the structure is frozen at every temperature. Anharmonicity, the long free paths of sound waves, any electrons' heat and a film's interfaces are left out.", "known_error": "It usually reads low, and it failed its check on changes. For about 35 chalcogenide glasses and films at room temperature, it gave a median of about 0.75 of the measured value, and 0.6 to 1.15 for eight in ten. Most bulk selenides read about 0.7, as did Ge₂Sb₂Te₅, the best-measured film, while one laboratory's films and two Te-rich glasses mostly read high. It followed the changes among bulk Ge–Ga–Se glasses, but among like tellurides it did worse than assuming none. Other temperatures are unchecked, and many such glasses soften or crystallise below 600 K.", "at_300_k_w_per_m_k": 0.137, "along_x_y_and_z_at_300_k_w_per_m_k": [0.125, 0.147, 0.14], "by_temperature_w_per_m_k": {"100 K": 0.13, "150 K": 0.134, "200 K": 0.136, "250 K": 0.137, "300 K": 0.137, "400 K": 0.137, "500 K": 0.138, "600 K": 0.138}}, "run_times": ["r²SCAN+rVV10 relaxation, perturbation theory and Allen–Feldman sums in our DFT code (100 atoms): 3,833 s on 16 vCPUs (AMD EPYC)."]}